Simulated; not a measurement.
{"formula": "CsVCl3", "space_group": "P6_3/mmc", "property": "Bader charges", "method": {"name": "r²SCAN+U+rVV10 (U = 1 eV on V), with Bader's analysis of the density", "program": "our DFT code", "known_error": "In our tests on over 100 crystals, our DFT code's and VASP's mean charges of an element differed by 0.01 e in the median, and by about 0.3 e at most, in perchlorates, where our DFT code's match a calculation with all the electrons."}, "notes": ["A Bader charge is not an oxidation state: in a salt it's usually smaller, and in an alloy it also counts how the atoms share the space.", "Our own script averages the atoms' charges, and gives any maximum of the density on a bond between two like atoms of a non-metal or metalloid to those atoms.", "The remaining notes are on the crystal's structure and ground state.", "In our tests on five chlorides and bromides, the gap in r²SCAN with a U was up to 1.5 eV too narrow.", "r²SCAN+U+rVV10 can choose the wrong magnetic order, or give one to a crystal that really has none."], "structure": {"cell": {"a": 7.182, "c": 6.005}, "sites": [["Cs", "2c", "1/3", "2/3", 0.25], ["V", "2a", 0, 0, 0], ["Cl", "6h", 0.8404, 0.6808, 0.25]], "relaxed_in": "r²SCAN+U+rVV10 (U = 1 eV on V)", "starting_structure": "a measured one from the Crystallography Open Database"}, "values": {"mean_charges_e": {"Cs": 0.88, "V": 1.42, "Cl": -0.77}, "mean_basin_volumes_Å3": {"Cs": 36.0, "V": 10.9, "Cl": 29.0}}, "ground_state": {"method": "r²SCAN+U+rVV10", "program": "our DFT code", "energy_above_hull_meV_per_atom": 0, "magnetic_order": "antiferromagnetic"}, "notes_on_the_results": {"notes": ["The remaining notes are on the crystal's structure and ground state.", "An estimate puts this formula's other structure higher. It rests on a stored DFT result in our DFT code's r²SCAN+U, shifted by a fit to the scale of our DFT code's r²SCAN+U+rVV10. Only the shift depends on a structure that a learned potential relaxed."]}, "run_times": {"this_property": ["Our DFT code, r²SCAN+U+rVV10 single point with Bader charges (20 atoms, 72 k-points, spin-polarised): 38 s on 16 vCPUs (AMD EPYC)."]}}